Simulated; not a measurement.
{"material": "GaN with Gd on 16.7% of the cation sites, as a (0001) film at 0% biaxial strain", "series": ["GaN with 8 X on cation sites, in a cell of 48 formula units, as a film at 0% strain: the element X changes", "GaN with n Gd on cation sites, in a cell of 48 formula units, as a film at 0% strain: the number n changes", "GaN with 8 Gd on cation sites, in a cell of 48 formula units, as a film: the strain changes"], "method": "Plane-wave PAW DFT in our DFT code, with static nuclei, in a neutral periodic cell of 48 formula units, Ga40Gd8N48. Structures were searched with the learned potential PET-MAD, which also proposed the steps, and relaxed on r²SCAN+rVV10's forces at the k-point (¼, ¼, ¼). Values in r²SCAN, PBEsol and LDA are each relaxed again in that functional, on its own lattice, and HSE06's are single points on the r²SCAN+rVV10 structures. Energies, gaps and charges are taken on four k-points that include Γ, after a search for lower electronic states, which also tries spin in the main method, and in the others if the gap is narrow. A gap is between the last filled and the first empty level there, a defect's included. The smooth cutoff is centred at 570 eV, or 510 eV in HSE06. The film is a bulk cell with no surfaces, whose plane is held at this strain from the same composition's stress-free wurtzite phase (positive is tensile). Its height is free. The cations are in one fixed quasi-random arrangement. The 4f shell of Gd is held in the core. VASP 6.6.1 repeated the r²SCAN+rVV10 points at (¼, ¼, ¼) and 600 eV. Coordinations are Hoppe's effective ones, with their weighted bond lengths. The layered structure is the wurtzite's own cell, relaxed with each column's mean buckling held at zero, so it needn't be a minimum. Two cells' levels are lined up by the mean electrostatic potential at their N atoms. There is no vibrational, surface or interface energy.", "known_errors": ["The checks against measurements give mean differences, for r²SCAN+rVV10 unless another method is named. Our marks were set beforehand. A value's is in brackets, and changes between compositions or stresses have to be within 50% of their size, with 80% going the right way.", "The lattice constant a, against AlScN and GaScN films: 0.8% off on 13 values (mark 1%); the changes are 31% off; 9 of 9 go the right way. This met our marks.", "The ratio c/a, against AlScN, AlBN, GaScN and ZnMgO films: 0.9% off on 20 values (mark 1.5%); the changes are 33% off; 12 of 12 go the right way. This met our marks.", "The HSE06 gap, against AlScN, AlBN, AlYN and ZnMgO films: 12% off on 13 values (mark 10%); the changes are 39% off; 7 of 8 go the right way. This missed our marks.", "The dopant's share past which rock salt is lower than wurtzite, against where it first appears in films: 33% off on 4 values (mark 25%). This missed our marks. It's 49% against 35 to 40% in AlScN, 37% against 58% in ZnMgO, and 19% against 30% in AlCrN.", "Other dopants weren't checked, nor the effects of vacancies or strain.", "VASP's r²SCAN+rVV10 differs by 1% on 7 energies (of 339 meV per formula unit on average).", "In undoped crystals, on 33 energies (of 350 meV per formula unit on average), the differences from the RPA are 3% for r²SCAN+rVV10, 5% for r²SCAN, 9% for PBEsol, 6% for LDA and 4% for HSE06.", "A doped cell's stress-free phases are searched twice, the second time harder. So a lower form may remain.", "Another quasi-random arrangement of the dopants changed 36 energies between phases by 5% on average, and 27 meV per formula unit at most."], "energy_over_the_wurtzite_phase_meV_per_formula_unit": {"layered hexagonal (held flat)": {"r²SCAN+rVV10": 459.3, "r²SCAN": 450.2, "PBEsol": 432.3, "LDA": 455.4, "HSE06": 458.5, "r²SCAN+rVV10 in VASP": 463.0, "methods_agree_on_the_sign": "yes"}}, "lowest_of_these": {"r²SCAN+rVV10": "wurtzite", "r²SCAN": "wurtzite", "PBEsol": "wurtzite", "LDA": "wurtzite", "HSE06": "wurtzite", "r²SCAN+rVV10 in VASP": "wurtzite"}, "changes": {"from": "GaN with Gd on 16.7% of the cation sites, stress-free", "the layered hexagonal (held flat) phase's energy over the wurtzite phase's, in meV per formula unit": {"r²SCAN+rVV10": 83.5, "r²SCAN": 69.6, "PBEsol": 85.2, "LDA": 94.6, "HSE06": 81.0, "methods_agree_on_the_sign": "yes"}, "the wurtzite phase's gap, in eV": {"r²SCAN+rVV10": 0.0, "r²SCAN": 0.0, "PBEsol": 0.0, "LDA": 0.0, "HSE06": 0.0, "methods_agree_on_the_sign": "too close to tell"}, "the wurtzite phase's last filled and first empty levels, in eV": {"HSE06": [0.0, 0.0]}}, "phases": {"wurtzite": {"search": "PET-MAD relaxed 17 starts, of which 17 kept this phase, and r²SCAN+rVV10 refined 1.", "r²SCAN+rVV10": {"a_A": 3.29, "c_A": 5.267, "c_over_a": 1.601, "mean_u": 0.3814, "least_and_most_buckling_of_a_column_A": [0.28, 0.73], "volume_per_cation_site_A3": 24.69, "by_element": {"Ga": {"coordination": 4.0, "bond_A": 1.96, "bader_charge_e": 1.64}, "Gd": {"coordination": 4.0, "bond_A": 2.244, "bader_charge_e": 1.9}, "N": {"coordination": 3.7, "bond_A": 1.978, "bader_charge_e": -1.68}}, "mean_stress_in_the_plane_GPa": 0.0}, "r²SCAN": {"a_A": 3.298, "c_A": 5.28}, "PBEsol": {"a_A": 3.293, "c_A": 5.27}, "LDA": {"a_A": 3.262, "c_A": 5.222}, "gap_eV": {"r²SCAN+rVV10": 2.22, "r²SCAN": 2.22, "PBEsol": 1.77, "LDA": 1.95, "HSE06": 3.09}}, "layered hexagonal (held flat)": {"r²SCAN+rVV10": {"a_A": 3.29, "c_A": 5.208, "c_over_a": 1.583, "mean_u": 0.5, "least_and_most_buckling_of_a_column_A": [0.0, 0.0], "volume_per_cation_site_A3": 24.41, "by_element": {"Ga": {"coordination": 3.2, "bond_A": 1.87, "bader_charge_e": 1.65}, "Gd": {"coordination": 4.1, "bond_A": 2.222, "bader_charge_e": 1.91}, "N": {"coordination": 2.8, "bond_A": 1.883, "bader_charge_e": -1.7}}, "mean_stress_in_the_plane_GPa": -14.1}, "r²SCAN": {"a_A": 3.298, "c_A": 5.291}, "PBEsol": {"a_A": 3.293, "c_A": 5.195}, "LDA": {"a_A": 3.262, "c_A": 5.129}, "gap_eV": {"r²SCAN+rVV10": 2.03, "r²SCAN": 2.0, "PBEsol": 1.59, "LDA": 1.82, "HSE06": 2.81}, "last_filled_and_first_empty_levels'_shifts_from_the_wurtzite_phase_eV": {"HSE06": [0.32, 0.04]}}}, "r²SCAN+rVV10_structure_of_the_wurtzite_phase": {"cell_A": [[9.87, 0.0, 0.0], [0.0, 11.397, 0.0], [0.0, 0.0, 10.533]], "fractional_positions": {"Ga": "0.0020 0.0007 0.9995; 0.1620 0.2469 0.9976; 0.9971 0.1621 0.2480; 0.1613 0.4078 0.2461; 0.9927 0.9999 0.5000; 0.1545 0.2504 0.4983; 0.9966 0.1664 0.7491; 0.1625 0.4092 0.7532; 0.0087 0.5044 0.9959; 0.1572 0.7558 0.0025; 0.0034 0.6752 0.2499; 0.1569 0.9255 0.2473; 0.9939 0.4999 0.5075; 0.1542 0.7571 0.5010; 0.9961 0.6680 0.7492; 0.1561 0.9214 0.7540; 0.3274 0.9994 0.0018; 0.4982 0.2518 0.0057; 0.3283 0.1746 0.2447; 0.5086 0.4008 0.2504; 0.5067 0.2437 0.4937; 0.3280 0.1583 0.7527; 0.3292 0.4898 0.0153; 0.4975 0.7523 0.9981; 0.5037 0.9271 0.2530; 0.5095 0.7540 0.5096; 0.4993 0.9197 0.7500; 0.8335 0.2523 0.9935; 0.6708 0.1602 0.2549; 0.6756 0.9967 0.5020; 0.8336 0.2496 0.5059; 0.6688 0.1632 0.7427; 0.8411 0.4195 0.7541; 0.6647 0.5000 0.9997; 0.8442 0.7502 0.9966; 0.8403 0.9199 0.2541; 0.6767 0.5003 0.5121; 0.8354 0.7490 0.5069; 0.6767 0.6730 0.7536; 0.8415 0.9146 0.7470", "Gd": "0.3319 0.0056 0.4915; 0.5079 0.3996 0.7508; 0.3260 0.6727 0.2361; 0.3288 0.4899 0.4799; 0.3267 0.6714 0.7535; 0.6684 0.0031 0.9931; 0.8459 0.4124 0.2484; 0.6696 0.6747 0.2497", "N": "0.9972 0.0046 0.1858; 0.1575 0.2461 0.1834; 0.9939 0.1630 0.4376; 0.1302 0.4048 0.4283; 0.9973 0.0054 0.6867; 0.1628 0.2448 0.6885; 0.9974 0.1654 0.9355; 0.1667 0.4115 0.9409; 0.0278 0.5180 0.1781; 0.1458 0.7708 0.1831; 0.9965 0.6633 0.4390; 0.1425 0.9136 0.4305; 0.0045 0.5008 0.6947; 0.1409 0.7647 0.6848; 0.0039 0.6656 0.9341; 0.1643 0.9192 0.9413; 0.3302 0.0063 0.1965; 0.5046 0.2379 0.1903; 0.3284 0.1968 0.4273; 0.5313 0.4048 0.4400; 0.3257 0.9942 0.7039; 0.4957 0.2146 0.6743; 0.3321 0.1670 0.9419; 0.4945 0.4174 0.9607; 0.3360 0.4719 0.2064; 0.5002 0.7778 0.1766; 0.3323 0.6886 0.4598; 0.5224 0.9106 0.4374; 0.3197 0.4862 0.6903; 0.5206 0.7599 0.6929; 0.3269 0.6602 0.9763; 0.4784 0.9095 0.9326; 0.6725 0.9991 0.2056; 0.8316 0.2284 0.1779; 0.6734 0.1616 0.4419; 0.8337 0.4151 0.4613; 0.6730 0.9973 0.6955; 0.8329 0.2522 0.6923; 0.6627 0.1925 0.9251; 0.8387 0.4207 0.9453; 0.6541 0.4912 0.1812; 0.8536 0.7632 0.1805; 0.6699 0.6639 0.4619; 0.8351 0.9121 0.4424; 0.6867 0.5109 0.6974; 0.8376 0.7520 0.6916; 0.6690 0.6694 0.9450; 0.8549 0.9080 0.9302"}}, "run_times": ["one phase's search with PET-MAD, and its r²SCAN+rVV10 relaxations in our DFT code (96 atoms): 172 s on 4 vCPUs (AMD EPYC).", "one phase's search with PET-MAD, and its r²SCAN+rVV10 relaxations in our DFT code (96 atoms): 136 s on 8 vCPUs (AMD EPYC).", "one phase's r²SCAN+rVV10 relaxations in our DFT code as a clamped film, with starts and steps from PET-MAD (96 atoms): 119 s on 8 vCPUs (Intel Xeon).", "one route's r²SCAN+rVV10 relaxations and elastic bands in our DFT code, with starts and steps from PET-MAD (96 atoms): 2,429 s on 8 vCPUs (Intel Xeon).", "r²SCAN+rVV10 single points in our DFT code, with a search for lower electronic states and Bader charges (96 atoms): 1,102 s on 8 vCPUs (Intel Xeon).", "the phases, bands and saddle relaxed again in r²SCAN, in our DFT code, with steps from PET-MAD (96 atoms): 887 s on 8 vCPUs (Intel Xeon).", "r²SCAN single points in our DFT code, with a search for lower electronic states (96 atoms): 217 s on 8 vCPUs (AMD EPYC).", "the phases, bands and saddle relaxed again in PBEsol, in our DFT code, with steps from PET-MAD (96 atoms): 625 s on 8 vCPUs (AMD EPYC).", "PBEsol single points in our DFT code, with a search for lower electronic states (96 atoms): 483 s on 8 vCPUs (Intel Xeon).", "the phases, bands and saddle relaxed again in LDA, in our DFT code, with steps from PET-MAD (96 atoms): 514 s on 8 vCPUs (Intel Xeon).", "LDA single points in our DFT code, with a search for lower electronic states (96 atoms): 630 s on 8 vCPUs (Intel Xeon).", "HSE06 single points in our DFT code, with a search for lower electronic states (96 atoms): 32 s on one H100."]}